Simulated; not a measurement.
{"formula": "ZrTi2In5", "space_group": "I4/mmm", "property": "electric field gradients and quadrupole couplings", "method": {"name": "r²SCAN", "program": "dft", "known_error": "In our tests on 74 crystals, none a known magnet or with a U, 83 quadrupole couplings lay typically 10% from the measured ones, but small ones can be far off, and in four salts with nearly degenerate d orbitals Fe's Mössbauer splittings were mostly 1.6 to 3 times too large."}, "notes": ["The gradients are for atoms at rest. Vzz is the tensor's principal value of largest size. A coupling is the size of eQVzz/h, for the isotope's tabulated quadrupole moment Q (Stone, IAEA, INDC(NDS)-0833, 2021). A site's number counts its element's sites in the structure's order.", "Spin–orbit coupling is left out, which can move the gradients at and beside In. In our tests it moved some heavy elements' by next to nothing, and Bi's in Bi₂Se₃ by over half.", "The gradients are those of the magnetic state, whose order, uneven filling of the orbitals or slight distortion can give a site a gradient or an asymmetry that the structure's symmetry forbids. Where it makes a site's atoms differ, the largest is given. An NQR line leaves out the hyperfine field of that order, which would split it."], "caution": "Some of these results are doubtful; see the notes after them.", "values": {"sites": {"Zr": {"Vzz_1e21_V_per_m2": 0.97, "asymmetry": 0.0, "isotope": "91Zr", "quadrupole_coupling_size_MHz": 4.12, "highest_NQR_line_MHz": 1.24}, "Ti": {"Vzz_1e21_V_per_m2": 3.32, "asymmetry": 0.0, "isotope": "49Ti", "quadrupole_coupling_size_MHz": 19.8, "highest_NQR_line_MHz": 4.25}, "In1": {"Vzz_1e21_V_per_m2": 17.4, "asymmetry": 0.0, "Vzz_axis": "along c", "isotope": "115In", "quadrupole_coupling_size_MHz": 325, "highest_NQR_line_MHz": 54.2}, "In2": {"Vzz_1e21_V_per_m2": 7.45, "asymmetry": 0.86, "Vzz_axis": "at right angles to c", "isotope": "115In", "quadrupole_coupling_size_MHz": 139, "highest_NQR_line_MHz": 21.7}}}, "structure": {"cell": {"a": 4.286, "c": 17.932}, "sites": [["Zr", "2a", 0, 0, 0], ["Ti", "4e", 0, 0, 0.2446], ["In", "2b", 0, 0, 0.5], ["In", "8g", 0, 0.5, 0.1343]], "relaxed_in": "r²SCAN", "starting_structure": "a calculated one from the Alexandria database"}, "ground_state": {"method": "r²SCAN", "program": "dft", "energy_above_hull_meV_per_atom": 10, "magnetic_order": "antiferromagnetic", "kind_of_order_is_decided_in_this_method": false}, "notes_on_the_results": {"notes": ["By Löwdin's projections, In1's p orbital along the axis of Vzz holds 0.52 electrons, and the two across it 0.76 each on average; In2's p orbital along the axis of Vzz holds 0.69 electrons, and the two across it 0.82 each on average. These counts move charge from anions to cations, so they compare only between sites with like neighbours, and to about 0.03 electron. In our tests such counts followed large changes of a gradient, but not always those of about 10%.", "At Zr and Ti, a coarser mesh of k-points may change the gradient by up to a quarter, or by 0.04 × 10²¹ V/m² where it is small.", "Where the asymmetry is near 1, Vzz's sign and axis say little.", "The remaining notes are on the crystal's structure and ground state.", "The magnetic order is undecided, since the lowest states are too close to rank with confidence. Only some starts reach its moments, and DFT often gives such a metal moments that the real one lacks, so this one's may not be real."]}, "run_times": {"this_property": ["r²SCAN single point with electric field gradients, 2 runs (16 atoms, spin-polarised): 40 s (256 k-points) and 82 s (576 k-points) on 16 vCPUs (AMD EPYC).", "r²SCAN single point (16 atoms, 288 k-points, spin-polarised): 88 s on 16 vCPUs (AMD EPYC).", "Together these used 56 vCPU-minutes."]}}